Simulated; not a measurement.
{"material": "amorphous Si₀.₇B₀.₃O₁.₈₅ on monolayer WSe₂", "family": "amorphous insulators on monolayer channels", "design": {"channel": "WSe2", "host": "Si", "guest": "B", "share": 0.3, "nitrogen": 0}, "what": "one cell of amorphous Si₀.₇B₀.₃O₁.₈₅", "formula": "B12O74Si28", "method": "Quenched from the melt with the learned potential PET-MAD, which also gave the vibrations, and relaxed with its cell in r²SCAN (our DFT code). The gap with vibrations is from one snapshot, so its difference from the gap at rest is noisy. A gap is at Γ. It passes over one filled level for every 20 anions, and up to as many empty ones that are spread over fewer than ten atoms. The optical permittivity is from r²SCAN in VASP.", "check_against_measurements": {"summary": "This method failed its check, against 20 barriers for holes by photoemission on MoS₂ and WS₂ of one or more layers. A change of insulator was 1.31 eV off (root mean square), where 0.5 was allowed and predicting no change gives 1.28. The values were 1.0 eV off, and the worst, one each of TiO₂ and ZnO, 2.5 eV. Three changes of channel on silica were 0.95 eV off, against 0.57. Six conduction edges by internal photoemission were from 0.4 eV too low to 1.4 eV too high. These figures are from before hydrogen was tethered to the anions in the melt. The channel's gap, which the barrier for electrons subtracts, is unchecked, as are the density, the permittivity and the bonds.", "properties": {}}, "caveats": ["By our own rule, a cell is partly crystallised if its cations' strongest Bragg peak is over half a perfect crystal's. Glassy ones have 0.15 to 0.4 of it, and some lie between.", "The hybrid's gaps of these glasses can miss those of real films by about 2 eV either way. Silica's is 9.9 eV against a measured 8.9 (Afanas'ev and Stesmans, 2000)."], "quench_ps": 13.8, "partly_crystallised": false, "density_g_cm3": 2.126, "optical_permittivity_zz": 2.145, "gap_ev": {"r2scan": 6.472, "hse06": 7.619, "dielectric_dependent_pbe0": 10.639, "dielectric_dependent_pbe0_with_vibrations": 10.246}, "cations": {"B": {"anions_around": 3.0, "median_bond_angstrom": 1.365}, "Si": {"anions_around": 4.0, "median_bond_angstrom": 1.616}}, "largest_force_left_ev_angstrom": 0.022, "structure_from_learned_potential": {"lattice_angstrom": [[11.773, 0.0, 0.0], [0.0, 11.773, 0.0], [0.0, 0.0, 11.773]], "sites_fractional": [["O", 0.4972, 0.8967, 0.4799], ["O", 0.5723, 0.6245, 0.0203], ["O", 0.2713, 0.1595, 0.9601], ["Si", 0.2009, 0.1844, 0.4339], ["O", 0.6476, 0.0287, 0.0768], ["Si", 0.5617, 0.9573, 0.9941], ["Si", 0.7156, 0.1179, 0.6923], ["O", 0.8051, 0.8651, 0.412], ["Si", 0.7859, 0.0104, 0.081], ["O", 0.5941, 0.1409, 0.7508], ["O", 0.6911, 0.4525, 0.5357], ["O", 0.8822, 0.3414, 0.5253], ["O", 0.9894, 0.3045, 0.7293], ["O", 0.8861, 0.837, 0.5934], ["O", 0.2262, 0.3121, 0.1615], ["Si", 0.6829, 0.5465, 0.001], ["B", 0.7055, 0.1284, 0.4558], ["Si", 0.4679, 0.7107, 0.0267], ["O", 0.0103, 0.6831, 0.3543], ["Si", 0.333, 0.2594, 0.2289], ["O", 0.0116, 0.5608, 0.8936], ["B", 0.2366, 0.7518, 0.5454], ["B", 0.7431, 0.9706, 0.8648], ["Si", 0.1231, 0.4963, 0.9413], ["O", 0.3954, 0.856, 0.2865], ["O", 0.0972, 0.0991, 0.4086], ["O", 0.2253, 0.0645, 0.7568], ["O", 0.634, 0.4378, 0.9287], ["Si", 0.4005, 0.1542, 0.005], ["O", 0.4081, 0.1907, 0.1368], ["O", 0.119, 0.3669, 0.8947], ["O", 0.113, 0.4867, 0.0791], ["B", 0.5044, 0.4116, 0.2962], ["O", 0.0064, 0.292, 0.1388], ["O", 0.4107, 0.0047, 0.6517], ["O", 0.7814, 0.3082, 0.1339], ["Si", 0.1842, 0.0839, 0.8861], ["O", 0.9314, 0.7419, 0.9946], ["B", 0.0423, 0.9976, 0.4111], ["O", 0.0886, 0.4306, 0.2927], ["O", 0.0762, 0.9088, 0.3444], ["B", 0.6022, 0.4434, 0.8173], ["O", 0.902, 0.711, 0.7723], ["O", 0.2032, 0.7444, 0.2616], ["O", 0.5888, 0.3728, 0.2268], ["Si", 0.108, 0.3801, 0.167], ["Si", 0.3134, 0.7938, 0.1963], ["B", 0.3335, 0.6099, 0.858], ["B", 0.5091, 0.5879, 0.4385], ["O", 0.618, 0.8673, 0.2957], ["O", 0.378, 0.5785, 0.7546], ["O", 0.2627, 0.1455, 0.5497], ["Si", 0.5058, 0.8265, 0.3622], ["O", 0.2908, 0.1763, 0.3296], ["Si", 0.8912, 0.253, 0.0752], ["Si", 0.7631, 0.3646, 0.4566], ["O", 0.1572, 0.3149, 0.4462], ["O", 0.7453, 0.6572, 0.6203], ["O", 0.0041, 0.8003, 0.1679], ["O", 0.7801, 0.0206, 0.7666], ["O", 0.4554, 0.7763, 0.6651], ["O", 0.7118, 0.0645, 0.3593], ["O", 0.4454, 0.0267, 0.9818], ["O", 0.6968, 0.2442, 0.445], ["Si", 0.8736, 0.3349, 0.6643], ["B", 0.1925, 0.8774, 0.0188], ["O", 0.7845, 0.2356, 0.6957], ["O", 0.8245, 0.4567, 0.7078], ["O", 0.9071, 0.2904, 0.9424], ["O", 0.1285, 0.7796, 0.0107], ["O", 0.3871, 0.6956, 0.9161], ["Si", 0.908, 0.6512, 0.8952], ["O", 0.5101, 0.6915, 0.3866], ["B", 0.0216, 0.7731, 0.0572], ["O", 0.3861, 0.6921, 0.1367], ["Si", 0.7211, 0.4056, 0.2077], ["O", 0.4795, 0.2346, 0.9269], ["O", 0.6305, 0.9416, 0.8749], ["Si", 0.3198, 0.1073, 0.6674], ["O", 0.1259, 0.7397, 0.5212], ["O", 0.6252, 0.5368, 0.7514], ["O", 0.5242, 0.8346, 0.0389], ["O", 0.2399, 0.5565, 0.9011], ["O", 0.8688, 0.1188, 0.0892], ["Si", 0.4138, 0.6461, 0.6402], ["O", 0.4975, 0.5773, 0.5548], ["O", 0.815, 0.9558, 0.9563], ["Si", 0.0194, 0.2784, 0.8613], ["O", 0.729, 0.5172, 0.1276], ["Si", 0.5028, 0.2344, 0.7917], ["O", 0.3997, 0.3637, 0.2894], ["O", 0.0649, 0.1506, 0.8803], ["O", 0.9498, 0.9886, 0.4808], ["O", 0.8051, 0.9385, 0.197], ["O", 0.2974, 0.6561, 0.5663], ["Si", 0.051, 0.6324, 0.4764], ["Si", 0.073, 0.7849, 0.2849], ["Si", 0.4142, 0.8845, 0.5885], ["B", 0.8797, 0.8963, 0.4949], ["O", 0.7827, 0.4185, 0.3312], ["B", 0.1188, 0.416, 0.4037], ["O", 0.2836, 0.8577, 0.5482], ["O", 0.3872, 0.2136, 0.7214], ["O", 0.785, 0.5999, 0.9278], ["O", 0.7059, 0.0763, 0.5604], ["O", 0.5501, 0.3581, 0.7611], ["O", 0.1675, 0.9617, 0.9447], ["Si", 0.7174, 0.526, 0.6499], ["Si", 0.8714, 0.709, 0.6389], ["O", 0.525, 0.4944, 0.3736], ["O", 0.111, 0.509, 0.4731], ["Si", 0.7355, 0.935, 0.316], ["O", 0.2743, 0.8873, 0.1006], ["O", 0.9496, 0.6216, 0.5668]]}, "structure_after_r2scan": {"lattice_angstrom": [[12.014, -0.029, 0.12], [-0.029, 11.771, 0.019], [0.12, 0.019, 11.602]], "sites_fractional": [["O", 0.4952, 0.8938, 0.4767], ["O", 0.5774, 0.6295, 0.0201], ["O", 0.272, 0.1566, 0.9623], ["Si", 0.1995, 0.1876, 0.438], ["O", 0.6477, 0.0255, 0.0769], ["Si", 0.561, 0.9571, 0.9943], ["Si", 0.7148, 0.119, 0.6939], ["O", 0.7989, 0.8675, 0.416], ["Si", 0.7835, 0.0073, 0.0792], ["O", 0.5948, 0.1427, 0.7536], ["O", 0.6933, 0.4541, 0.5367], ["O", 0.8798, 0.341, 0.5235], ["O", 0.9876, 0.303, 0.7248], ["O", 0.8883, 0.8382, 0.593], ["O", 0.2231, 0.3153, 0.1613], ["Si", 0.6819, 0.5461, 0.0016], ["B", 0.7042, 0.1284, 0.4555], ["Si", 0.4695, 0.7083, 0.0265], ["O", 0.015, 0.6892, 0.3591], ["Si", 0.3291, 0.2646, 0.2273], ["O", 0.0127, 0.5623, 0.8909], ["B", 0.2397, 0.7521, 0.5458], ["B", 0.7411, 0.9668, 0.8637], ["Si", 0.1209, 0.4971, 0.9385], ["O", 0.398, 0.8587, 0.28], ["O", 0.0958, 0.1038, 0.4175], ["O", 0.2317, 0.0638, 0.7586], ["O", 0.6313, 0.4384, 0.9297], ["Si", 0.3991, 0.155, 0.004], ["O", 0.4035, 0.1927, 0.1367], ["O", 0.1194, 0.3698, 0.8859], ["O", 0.1056, 0.4823, 0.0777], ["B", 0.5045, 0.4086, 0.2933], ["O", 0.0056, 0.2846, 0.1408], ["O", 0.4124, 0.0053, 0.6492], ["O", 0.7841, 0.3069, 0.1324], ["Si", 0.1851, 0.0844, 0.8877], ["O", 0.9325, 0.7335, 0.0075], ["B", 0.0432, 0.0012, 0.4146], ["O", 0.0814, 0.4251, 0.296], ["O", 0.0855, 0.9132, 0.3511], ["B", 0.6022, 0.4447, 0.8167], ["O", 0.901, 0.7163, 0.7789], ["O", 0.2066, 0.7472, 0.2653], ["O", 0.5903, 0.3612, 0.2308], ["Si", 0.1033, 0.3762, 0.168], ["Si", 0.3155, 0.7926, 0.1945], ["B", 0.3329, 0.6061, 0.8583], ["B", 0.5077, 0.5877, 0.4328], ["O", 0.6184, 0.8658, 0.2934], ["O", 0.3743, 0.575, 0.7515], ["O", 0.2644, 0.147, 0.5507], ["Si", 0.5044, 0.8258, 0.3564], ["O", 0.287, 0.1818, 0.3303], ["Si", 0.8926, 0.2502, 0.0747], ["Si", 0.7626, 0.364, 0.4572], ["O", 0.1567, 0.3176, 0.4525], ["O", 0.7525, 0.6578, 0.6219], ["O", 0.0139, 0.8098, 0.171], ["O", 0.7783, 0.0217, 0.7665], ["O", 0.451, 0.7754, 0.666], ["O", 0.708, 0.0648, 0.3574], ["O", 0.4499, 0.0305, 0.9814], ["O", 0.6965, 0.2444, 0.4465], ["Si", 0.8723, 0.3342, 0.6647], ["B", 0.1906, 0.8745, 0.0162], ["O", 0.7835, 0.2361, 0.699], ["O", 0.8243, 0.456, 0.7095], ["O", 0.9125, 0.2917, 0.9415], ["O", 0.126, 0.7777, 0.005], ["O", 0.3921, 0.6867, 0.9163], ["Si", 0.9092, 0.6499, 0.9006], ["O", 0.5042, 0.6903, 0.3781], ["B", 0.0239, 0.7725, 0.0604], ["O", 0.3869, 0.6885, 0.1381], ["Si", 0.7188, 0.4001, 0.2079], ["O", 0.4738, 0.2398, 0.9249], ["O", 0.6304, 0.9381, 0.8739], ["Si", 0.324, 0.108, 0.6663], ["O", 0.1305, 0.7394, 0.5273], ["O", 0.6276, 0.5394, 0.7517], ["O", 0.5174, 0.8354, 0.0383], ["O", 0.2372, 0.559, 0.9031], ["O", 0.8651, 0.1164, 0.0826], ["Si", 0.4124, 0.645, 0.637], ["O", 0.4977, 0.5786, 0.5512], ["O", 0.811, 0.9479, 0.9547], ["Si", 0.0222, 0.2793, 0.8571], ["O", 0.7209, 0.5138, 0.1301], ["Si", 0.5034, 0.237, 0.7887], ["O", 0.3986, 0.3691, 0.2816], ["O", 0.07, 0.1533, 0.8782], ["O", 0.9449, 0.9906, 0.4745], ["O", 0.8041, 0.937, 0.1968], ["O", 0.3011, 0.6566, 0.5608], ["Si", 0.0547, 0.6352, 0.4809], ["Si", 0.0794, 0.7907, 0.289], ["Si", 0.4132, 0.8839, 0.5879], ["B", 0.8768, 0.8982, 0.4938], ["O", 0.7813, 0.4172, 0.3297], ["B", 0.1165, 0.4161, 0.4069], ["O", 0.285, 0.8585, 0.5499], ["O", 0.3926, 0.2146, 0.7162], ["O", 0.7885, 0.5949, 0.9308], ["O", 0.7059, 0.0761, 0.5612], ["O", 0.5518, 0.3606, 0.758], ["O", 0.163, 0.9632, 0.9481], ["Si", 0.7218, 0.5271, 0.6512], ["Si", 0.8746, 0.7114, 0.6432], ["O", 0.5254, 0.4935, 0.3685], ["O", 0.1119, 0.5118, 0.4737], ["Si", 0.7322, 0.9345, 0.3167], ["O", 0.2743, 0.8801, 0.0939], ["O", 0.9553, 0.624, 0.5745]]}, "run_times": ["r²SCAN and HSE06 on the channel in our DFT code, 2 runs (3 to 12 atoms): 24 to 45 s each on 16 vCPUs (AMD EPYC, Intel Xeon).", "melt, quench and vibrations of the glass with PET-MAD, 6 runs (114 atoms): 1,410 to 1,624 s each on 4 vCPUs (Intel Xeon).", "r²SCAN relaxation of the glass in our DFT code, 6 runs (114 atoms): 111 to 487 s each on 16 vCPUs (AMD EPYC, Intel Xeon).", "levels of the glass in our DFT code, once with HSE06 and twice with dielectric-dependent PBE0, 6 runs (114 atoms): 190 to 343 s each on 16 vCPUs (AMD EPYC).", "melt and quench of the film with PET-MAD, 16 runs (146 atoms): 2,029 to 3,299 s each on 4 vCPUs (AMD EPYC).", "relaxation of the sheet on the film with PET-MAD and D3, 16 runs (182 atoms): 322 to 1,166 s each on 4 vCPUs (AMD EPYC, Intel Xeon).", "r²SCAN+rVV10 relaxation of the stack in our DFT code, 16 runs (182 atoms): 78 to 187 s each on 16 vCPUs (AMD EPYC, Intel Xeon)."]}